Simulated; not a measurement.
{"film": "amorphous In–Ga–Zn oxide (In:Ga:Zn = 2:3:1)", "defect": "an oxygen vacancy", "method": "Plane-wave PAW DFT in VASP 6.6.1, with the potentials In_d, Ga_d_GW, Zn, O and H, at 450 eV, in a periodic amorphous cell of about 72 metal atoms, made self-consistent at the one k-point (¼, ¼, ¼). Each run begins with a rough one in PBEsol, which in a charged cell gives a BRMIX warning, as it starts from neutral atoms. Every run is a single point at a structure that r²SCAN relaxed in our DFT code, in a cell that a learned potential had quenched. A defect's structure is a minimum from a search about one site. It needn't be the lowest there, nor its charge the stable one. The cell has one defect for about 100 O, and a uniform background cancels any charge. Its O are matched to the perfect film's by the least movement, which also names any vacant site, and a distance from the defect is from the nearest of that site and its H. r²SCAN and LAK are meta-GGAs, and HSE06 is a screened hybrid. A shift is a core electron's binding energy, as XPS sees it, less its element's mean in the perfect cell. An initial-state shift has no hole, and is that of the depth of r²SCAN's 1s level, for the metals too. A shift with the hole comes from the cost in total energy of taking an electron from one atom's O 1s, In 3d, Ga 2p or Zn 2p shell and out of the cell, while the valence electrons relax, without spin, and the atoms and the other core electrons are held. That cost less the 1s level's depth is set against its mean over eight O, or two atoms of that metal, drawn at random from the perfect cell, and the difference is added to the initial-state shift. A defect's cell is aligned with the perfect one on the levels of the half of the atoms that lie furthest from the defect. The atoms described are any hydroxyl's O, the nearest metal to any H on metal and, where electrons are trapped, the nearby metal or pair of metals whose spheres gain most s electrons in r²SCAN. Beside an H, those must also match the metals that hold the electrons in our DFT code. If that leaves no O or no metal, the most changed one is added, which is that within 4 Å whose 1s level the defect moves most, up or down. In, Ga and Zn count as bonded to O within 2.65, 2.35 and 2.5 Å, and to H within 2.45, 2.2 and 2.25, and H to O within 1.3.", "film's_making": "The film is modelled by 8 cubic, periodic and stoichiometric cells of 174 atoms, with no surface and no hydrogen of their own. A learned potential cooled each from a melt, at 10 K/ps from 1,900 to 700 K, at no pressure. r²SCAN relaxed the cells to zero pressure, though a cube keeps a shear stress of about 1 GPa, and aged them: it put a vacancy (neutral, and +2) or a proton at each O, or a hydride beside each metal atom, relaxed, undid that and relaxed again, and kept any form that was over 0.04 eV lower with no O–O or metal–metal bond. A wider search can still find lower ones. A sputtered or ALD film isn't made so, and its structure may differ.", "known_errors": "An initial-state shift can have the wrong sign beside a defect: in our first 450 or so defects, r²SCAN's hole added 0.4 to 1.0 eV at a hydroxyl, and took 0.3 to 1.0 eV from a metal with trapped electrons, 0.2 ± 0.1 from a hydride's metal and 0.1 ± 0.2 from an O beside a vacancy. Beside a charged defect that was alone, with no free carriers, the shifts would be roughly 0.2 eV higher for each positive charge and lower for each negative one, which can be 100% of them, and that isn't added. The few drawn atoms leave the zero of the shifts with a hole unsure by about 0.04 eV, or 8% of a shift of 0.5 eV. In five defects' cells, a cutoff of 600 eV or four k-points moved r²SCAN's shifts by at most 0.01 eV, or 2% of their mean size. Between gases, such shifts were within about 5% of those of PySCF with all electrons, though each metal had only two or three gases. No larger cell was tried, and no second code has repeated a film.", "lab_check": "Against hydroxyls' measured O 1s shifts in eight crystalline hydroxides and oxyhydroxides, r²SCAN's were 14% (0.16 eV) off on average, mostly too small, which passes our bar of 25%. LAK's and HSE06's were 12% off. In amorphous InGaZnO₄, ZnGa₂O₄ and ZnAl₂O₄, seven separations of O 1s from a metal's line, less the same in that metal's own oxide, were 92% (0.23 eV) off in r²SCAN, which misses that bar, though the sources themselves scatter by 0.1 to 0.3 eV. The shifts of metal–metal bonds in GaSe and InSe had the right sign and were 33% too small, but are too few for a test. No shift at a vacancy or a hydride was checked.", "series": "XPS shifts: oxygen vacancies in amorphous In–Ga–Zn oxide (In:Ga:Zn = 2:3:1)", "cell": {"name": "cell 1, site 86", "atoms_with_no_defect": "In24 Ga36 Zn12 O102", "side_Å": 13.03, "film's_density_g/cm³": 5.81}, "charge": "0", "metals_about_the_vacant_site_in_the_perfect_film": "InGa2", "atoms_within_4_Å_of_the_defect_or_described_below,_by_their_numbers_in_this_cell,_xyz_in_Å": "the vacant site: 0.00 0.00 0.00; In 8: -0.40 -0.81 0.99; Ga 29: -1.26 1.20 -0.51; O 81: 0.97 1.52 1.52; Ga 35: 2.23 0.82 0.35; O 140: 2.47 -0.98 -0.19; O 156: 0.04 -2.72 0.16; O 159: -0.08 2.70 -0.65; O 132: 1.17 -1.11 2.44; O 97: -1.78 0.91 -2.36; O 147: -1.95 -0.82 2.41; In 16: 1.59 -2.61 -1.32; O 145: 2.60 1.84 -1.07; O 169: 0.58 -1.67 -2.94; Zn 64: -0.48 -0.13 -3.42; Zn 67: 0.92 0.60 3.31; O 83: -2.76 2.20 0.00; Ga 53: 1.11 2.74 -2.09; Ga 32: 0.55 3.36 1.22; O 154: 0.97 1.33 -3.43; O 162: 3.60 0.50 1.58; O 120: -3.87 -0.91 0.12", "about_this_form": ["The perfect film here is a lower form of the cell, to which the search for this defect led, though the drawn atoms are the first form's."], "atoms": [{"line": "O 1s of atom 162", "is": "the most changed O within 4 Å", "neighbours_(and_how_many_O_each_metal_has)": "Ga at 1.87 Å (4 O), Zn at 1.89 Å (4 O), In at 2.15 Å (6 O), In at 2.20 Å (6 O)", "from_the_defect_Å": 3.97, "in_the_perfect_film": "Zn at 1.89 Å (4 O), Ga at 2.06 Å (5 O), In at 2.12 Å (6 O), In at 2.14 Å (6 O)", "moved_from_there_Å": 0.09, "initial-state_shift_in_r²SCAN_eV": 0.26, "of_which_the_change_from_the_perfect_film_eV": 0.57, "shift_with_the_hole_eV": {"r²SCAN": 0.31, "LAK": 0.3, "HSE06": 0.32}}, {"line": "In 3d of atom 8", "is": "a metal with a share of the trapped electrons", "neighbours": "O at 2.10, 2.13 and 2.16 Å; nearest metal Ga at 2.65 Å", "from_the_defect_Å": 1.34, "in_the_perfect_film": "O at 2.04, 2.06, 2.08, 2.15 and 2.38 Å; nearest metal Ga at 2.96 Å", "moved_from_there_Å": 0.88, "s_electrons_gained_in_r²SCAN": 0.13, "initial-state_shift_in_r²SCAN_eV": 0.39, "of_which_the_change_from_the_perfect_film_eV": 0.38, "shift_with_the_hole_eV": {"r²SCAN": -0.05, "LAK": -0.05, "HSE06": -0.07}}, {"line": "Ga 2p of atom 29", "is": "a metal with a share of the trapped electrons", "neighbours": "O at 1.88, 1.91 and 1.95 Å; nearest metal In at 2.65 Å", "from_the_defect_Å": 1.81, "in_the_perfect_film": "O at 1.84, 1.84, 1.89 and 1.93 Å; nearest metal Zn at 2.84 Å", "moved_from_there_Å": 0.14, "s_electrons_gained_in_r²SCAN": 0.09, "initial-state_shift_in_r²SCAN_eV": 0.11, "of_which_the_change_from_the_perfect_film_eV": 0.15, "shift_with_the_hole_eV": {"r²SCAN": -0.42, "LAK": -0.45, "HSE06": -0.45}}], "other_atoms_within_4_Å": {"columns": "the atom (and its neighbours), its distance from the defect in Å, its initial-state shift in r²SCAN, and the change in that from the perfect film, in eV", "rows": ["O 81 (Ga2Zn, was Ga2Zn2) 2.36 -0.07 0.19", "Ga 35 (4 O, was 5 O) 2.40 -0.01 0.36", "O 140 (In2Ga2) 2.66 0.32 0.36", "O 156 (In2Ga, was In3Ga) 2.73 0.04 -0.21", "O 159 (Ga3) 2.78 -0.13 0.03", "O 132 (In3Zn) 2.93 -0.26 -0.09", "O 97 (GaZn3) 3.09 0.30 -0.06", "O 147 (InGa2) 3.21 -0.28 -0.13", "In 16 (5 O) 3.33 0.11 0.09", "O 145 (InGa2) 3.36 -0.45 0.32", "O 169 (InGaZn) 3.43 -0.05 0.05", "Zn 64 (4 O) 3.46 0.24 0.01", "Zn 67 (4 O) 3.49 -0.33 -0.05", "O 83 (GaZn2) 3.53 -0.16 -0.04", "Ga 53 (5 O) 3.62 -0.04 0.06", "Ga 32 (5 O) 3.62 -0.08 0.09", "O 154 (InGaZn2) 3.81 0.42 0.01", "O 120 (InGaZn) 3.97 -0.03 -0.03"]}, "initial-state_shifts_in_r²SCAN_of_the_cell's_101_O": {"mean_change_from_the_perfect_film_of_the_13_within_4_Å_eV": 0.07, "greatest_eV": {"here": 1.14, "at_the_same_sites_in_the_perfect_film": 1.21}, "number_over_+0.8_eV": {"here": 2, "at_the_same_sites_in_the_perfect_film": 2}}, "mean_seconds_for_one_hole_on_16_vCPUs,_with_the_last_two_starting_from_r²SCAN's_orbitals": {"the start in PBEsol": 236, "r²SCAN": 376, "LAK": 517, "HSE06": 2650}, "run_times": ["r²SCAN ground state, with core levels and field gradients, in VASP, 2 runs (173 to 174 atoms): 734 to 935 s each on 16 vCPUs (AMD EPYC).", "single points with a core hole in r²SCAN, then LAK, then HSE06, in VASP, 3 runs (173 atoms): 3,626 to 4,078 s each on 16 vCPUs (AMD EPYC).", "LAK ground state, with core levels and field gradients, in VASP (173 atoms): 705 s on 16 vCPUs (AMD EPYC).", "HSE06 ground state, with core levels and field gradients, in VASP (173 atoms): 4,317 s on 16 vCPUs (AMD EPYC)."]}